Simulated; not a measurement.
{"formula": "RbNi(CO3)2", "space_group": "C2/c", "property": "Bader charges", "method": {"name": "r²SCAN+U (U = 2.4 eV on Ni), with Bader's analysis of the density", "program": "our DFT code", "known_error": "In our tests on over 100 crystals, our DFT code's and VASP's mean charges of an element differed by 0.01 e in the median, and by about 0.3 e at most, in perchlorates, where our DFT code's match a calculation with all the electrons."}, "notes": ["A Bader charge is not an oxidation state: in a salt it's usually smaller, and in an alloy it also counts how the atoms share the space.", "Our own script averages the atoms' charges, and gives any maximum of the density on a bond between two like atoms of a non-metal or metalloid to those atoms.", "Electrons between the atoms, as in an electride, count as an atom's unless the density has a maximum there.", "The remaining notes are on the crystal's structure and ground state.", "r²SCAN+U can choose the wrong magnetic order, or give one to a crystal that really has none."], "caution": "The crystal's structure or ground state is in some doubt; see the notes after the results.", "values": {"mean_charges_e": {"Rb": 0.89, "Ni": 1.51, "C": 2.4, "O": -1.2}, "mean_basin_volumes_Å3": {"Rb": 24.3, "Ni": 8.7, "C": 3.0, "O": 14.5}}, "structure": {"cell": {"a": 8.431, "b": 9.283, "c": 6.935, "beta": 111.89}, "sites": [["Rb", "4e", 0, 0.1011, 0.25], ["Ni", "4e", 0, 0.6546, 0.25], ["C", "8f", 0.1995, 0.3924, 0.2041], ["O", "8f", 0.0705, 0.3404, 0.0586], ["O", "8f", 0.1573, 0.1732, 0.7235], ["O", "8f", 0.1911, 0.4878, 0.7923]], "relaxed_in": "r²SCAN+U (U = 2.4 eV on Ni)", "starting_structure": "a calculated one from the Alexandria database"}, "ground_state": {"method": "r²SCAN+U", "program": "our DFT code", "energy_above_hull_meV_per_atom": 88, "magnetic_order": "antiferromagnetic", "kind_of_order_is_decided_in_this_method": false}, "notes_on_the_results": {"notes": ["The remaining notes are on the crystal's structure and ground state.", "The magnetic order is undecided, since the lowest states are too close to rank with confidence.", "The crystal comes out as a metal with its U, which suits insulators: a U favours moments, and an order of charges or orbitals that would open a gap can be missed."]}, "run_times": {"this_property": ["Our DFT code, r²SCAN+U single point with Bader charges (20 atoms, 336 k-points, spin-polarised): 4.4 min on 16 vCPUs (Intel Xeon)."]}}